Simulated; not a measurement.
{"molecule": "MoH3", "what": "The cross section and rate for the ionisation of molybdenum trihydride by electrons, with its polarisability, in the gas", "formula": "H3Mo", "about": "Each species is calculated as one molecule in vacuum, in its lowest form found. Molecules are chosen to fill series, and some have never been made.", "series": ["The ions of MH3, in the gas", "The ions of MoH2X, in the gas", "The ions of MoX3, in the gas", "The ions of MoCp₃₋ₙHₙ, in the gas", "The ions of Mo(EtCp)₃₋ₙHₙ, in the gas", "The ions of Mo(iPrCp)₃₋ₙHₙ, in the gas", "The ions of MoHₙ, in the gas", "The ions of MoH₃₋ₙFₙ, in the gas", "The ions of MoH₃₋ₙClₙ, in the gas"], "method": {"structure": "The lowest form found of the neutral, a quartet, from starts that the learned potential OrbMol-v2 proposed. It was relaxed in ωB97X-D3(BJ), in PySCF.", "cross_section": "The binary-encounter-Bethe (BEB) model of Kim and Rudd (Phys. Rev. A 50, 3954), a formula with no fitted constant, on the binding and kinetic energies of Hartree–Fock orbitals from PySCF 2.15.1. Those are in def2-TZVP. The level with the largest share (84%) of the orbital that ωB97X-D3(BJ)'s ion lacks is moved to ωB97M-V's vertical ionisation energy, as is any that lies above that, and the others keep Hartree–Fock's energies, which are often too deep. The rates depend strongly on those levels, so they're rougher than the peak. It's the total over all the ions that a collision gives, but leaves out excitation followed by autoionisation. Orbitals of like energies are listed together. Atoms beyond Ne have that basis uncontracted, and SBKJC core potentials, after Huo and Kim (Chem. Phys. Lett. 319, 576). Ionisation from those cores is left out.", "on_G₀W₀'s_levels": "The same sum, on ωB97X-D3(BJ)'s orbitals in that basis, with their binding energies from PySCF's G₀W₀ (density-fitted, by analytic continuation), and with no level moved. Each estimates a band of the photoelectron spectrum, without spin–orbit coupling, though beyond about 20 eV a real band often breaks up into satellites. Levels that DFT puts deeper than 40 eV only keep DFT's energies, and are marked so. A level's make-up is Löwdin's, in the free atoms' orbitals. Each spin has levels of its own, which only roughly stand for the ion's multiplets.", "dipole_and_polarisability": "ωB97M-V without its VV10 term, in PySCF, with all electrons in x2c-TZVPPall and diffuse functions. The polarisability is the electronic part alone, from the dipole in small static fields."}, "checks_against_measurements": ["On 1 measured peak cross section of a transition metal's compound, BEB on Hartree–Fock's levels is off by 0.30 Å² (2.0%), but that is too few to judge. BEB on G₀W₀'s levels is off by 9.7%.", "The rates, and the cross sections away from the peak, aren't checked.", "On 23 measured first photoelectron bands of transition metals' compounds (mostly closed shells), G₀W₀ is off by a mean of 0.25 eV (2.6%) and at most 0.7 eV, which passes the limit of 5% that was set beforehand. Their deeper levels aren't checked.", "On 16 measured polarisabilities (of hydrides, halides, three metallocenes and OsO4), ωB97M-V is off by a mean of 0.31 Å³ (3.6%), which passes the limit of 6% that was set beforehand, as do its trends. It had no case like this one, so this counts as unchecked."], "vertical_ionisation_energy_eV": {"ωB97M-V": 8.85, "PBE0-D3(BJ)": 8.93, "r²SCAN-D4": 8.95, "B2GP-PLYP-D3(BJ)": 8.87, "CCSD(T)": 8.86}, "Hartree–Fock_orbitals_[binding_eV,kinetic_eV,electrons]": [[10.3, 32.5, 1, "moved to the ionisation energy"], [11.5, 53.7, 2], [11.7, 21.9, 2], [12.0, 29.8, 2], [12.2, 14.8, 1], [12.3, 32.0, 1], [47.4, 50.7, 3], [53.3, 49.6, 3], [79.5, 33.2, 1], [83.9, 32.5, 1]], "BEB_cross_section_Å²": {"10 eV": 0.102, "12 eV": 0.349, "15 eV": 1.66, "20 eV": 3.48, "30 eV": 5.49, "50 eV": 6.68, "70 eV": 6.8, "100 eV": 6.46, "200 eV": 5.01, "500 eV": 2.91, "1000 eV": 1.75}, "its_peak": {"eV": 64, "Å²": 6.81}, "BEB_rate_coefficient_for_Maxwellian_electrons_m³_per_s": {"kT = 2 eV": {"value": 2.7e-16, "with_the_methods'_highest_and_lowest_ionisation_energies": [2.6e-16, 2.7e-16]}, "kT = 3 eV": {"value": 2.1e-15, "with_the_methods'_highest_and_lowest_ionisation_energies": [2e-15, 2.1e-15]}, "kT = 5 eV": {"value": 1.2e-14, "with_the_methods'_highest_and_lowest_ionisation_energies": [1.2e-14, 1.2e-14]}, "kT = 10 eV": {"value": 5.7e-14, "with_the_methods'_highest_and_lowest_ionisation_energies": [5.7e-14, 5.7e-14]}}, "on_G₀W₀'s_levels": {"G₀W₀_levels_[binding_eV,kinetic_eV,electrons,make-up]": [[9.0, 43.3, 1, "77% Mo 4d"], [9.2, 52.1, 2, "99% Mo 4d"], [11.0, 25.8, 2, "62% H 1s, 36% Mo 4d"], [11.4, 15.3, 1, "66% H 1s, 26% Mo 5s"], [11.4, 29.6, 2, "52% H 1s, 46% Mo 4d"], [11.7, 19.8, 1, "58% H 1s, 22% Mo 5s"], [43.7, 50.4, 3, "98% Mo 4p", "DFT's"], [46.2, 50.0, 3, "98% Mo 4p", "DFT's"], [71.1, 33.2, 1, "98% Mo 4s", "DFT's"], [73.1, 33.0, 1, "98% Mo 4s", "DFT's"]], "BEB_cross_section_Å²": {"10 eV": 0.165, "12 eV": 0.788, "15 eV": 2.34, "20 eV": 4.32, "30 eV": 6.44, "50 eV": 7.65, "70 eV": 7.73, "100 eV": 7.31, "200 eV": 5.62, "500 eV": 3.24, "1000 eV": 1.95}, "its_peak": {"eV": 62, "Å²": 7.77}, "BEB_rate_coefficient_for_Maxwellian_electrons_m³_per_s": {"kT = 2 eV": 4.1e-16, "kT = 3 eV": 2.9e-15, "kT = 5 eV": 1.6e-14, "kT = 10 eV": 6.9e-14}, "agreement": "Its first level, at 8.95 eV, is 1% above ωB97M-V's vertical ionisation energy without its spin–orbit shift. Its peak is 14% above that on Hartree–Fock's levels, and its rate at kT = 3 eV is 41% above theirs."}, "in_ωB97M-V": {"dipole_moment_D": 2.7, "mean_polarisability_Å³": 7.57}, "atoms_in_ωB97X-D3(BJ)_Å": "Mo 0.000 0.000 0.000; H 0.555 -1.526 -0.498; H -1.246 0.465 -1.056; H 1.278 1.102 -0.194", "run_times": ["ωB97X-D3(BJ) relaxations of a neutral species, with its vibrations, and its single points in four functionals and with spin–orbit coupling, and its ions at that structure, its Hartree–Fock orbitals and its dipole in small fields, in PySCF (4 atoms): 105 s on 4 vCPUs (AMD EPYC).", "ωB97X-D3(BJ) single points of a neutral and its cation, with the neutral's Hartree–Fock orbitals and G0W0 levels, in PySCF (4 atoms): 13 s on 4 vCPUs (Intel Xeon)."]}